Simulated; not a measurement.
{"formula": "Cs2CO3", "space_group": "P2_1/c", "property": "relaxed structure and ground state", "method": {"name": "HSEsol", "program": "dft", "in_general": "The crystal is relaxed with density functional theory in a plane-wave PAW code, using HSEsol, a hybrid of PBEsol with a quarter of exact exchange at short range, with spin. DFT starts from a learned potential's guess (PET-MAD or PET-OMat) where that lies near the starting structure, and from the starting structure too where the guess goes far. A few collinear magnetic orders are tried wherever a moment survives, and the relaxation keeps the starting symmetry unless such an order lowers it. All this is at 0 K, for perfectly ordered crystals, without zero-point energy, spin–orbit coupling, a Hubbard U or long-range dispersion forces. Here r²SCAN relaxes each crystal first and searches its magnetic orders. HSEsol then relaxes it again on a coarser k-mesh, and its energy is corrected to the usual mesh by the change that r²SCAN shows between the two. In HSE06, where we tested it, that leaves an error of about 2 meV per atom in an insulator, and up to 20 in a metal. Where both functionals give a crystal no moments and a gap of over 0.15 eV, and r²SCAN shows that the coarser mesh displaces its structure, that is corrected in the same way.", "caveats": ["HSEsol keeps HSE06's screening length, which HSE06's authors chose partly by its agreement with 13 solids' measured band gaps, and this crystal may have been among them."]}, "values": {"volume_Å3_per_atom": 20.51, "density_g_per_cm3": 4.4, "formation_energy_eV_per_atom": -1.842, "band_gap_eV": 5.08, "least_direct_gap_eV": 5.1, "magnetic_order": "none"}, "structure": {"cell": {"a": 6.033, "b": 9.967, "c": 8.246, "beta": 97.03}, "sites": [["Cs", "4e", 0.2448, 0.1966, 0.4866], ["Cs", "4e", 0.2535, 0.5894, 0.3353], ["C", "4e", 0.2667, 0.5703, 0.7387], ["O", "4e", 0.1294, 0.6062, 0.8373], ["O", "4e", 0.2459, 0.0454, 0.169], ["O", "4e", 0.4266, 0.6481, 0.7087]], "relaxed_in": "HSEsol", "starting_structure": "a calculated one from the Materials Project", "before_relaxation": {"space_group": "P2_1/c", "cell": {"a": 6.166, "b": 10.399, "c": 7.989, "beta": 97.02}, "sites": [["Cs", "4e", 0.2385, 0.2163, 0.4773], ["Cs", "4e", 0.2582, 0.5834, 0.3183], ["C", "4e", 0.2542, 0.5803, 0.7367], ["O", "4e", 0.0982, 0.6262, 0.8141], ["O", "4e", 0.2415, 0.0364, 0.1774], ["O", "4e", 0.4234, 0.6504, 0.7154]]}}, "notes_on_the_results": {"notes": ["Relaxed Cs₂CO₃: space group P2_1/c, 24 atoms in the primitive cell, 20.51 Å³ per atom, 4.40 g/cm³", "Neighbours: Cs1 has 7 O (6 at 2.97 to 3.30 and 1 at 3.82 Å) and 2 C at 3.37 and 3.71 Å [1 more O at 3.98 Å]. Cs2 has 8 O at 3.04 to 3.22 Å and 1 C at 3.32 Å [3 more C at 3.42 to 3.51 Å]. C has 3 O (1 at 1.28 and 2 at 1.29 Å) and 5 Cs at 3.32 to 3.51 Å. O1 has 1 C at 1.28 Å and 5 Cs (4 at 2.97 to 3.30 and 1 at 3.82 Å). O2 has 1 C at 1.29 Å and 5 Cs at 2.98 to 3.07 Å. O3 has 1 C at 1.29 Å and 5 Cs at 3.04 to 3.18 Å. The shortest Cs–Cs distance is 3.84 Å.", "DFT ends in this structure both from the starting structure and from a learned potential's guess. Those two relaxations were in r²SCAN, from whose result HSEsol went on.", "Formation energy: −1.842 eV per atom, from bcc Cs (space group Im-3m), graphite (space group P6_3/mmc) and O₂ molecules.", "Magnetism: no moments.", "r²SCAN had relaxed the crystal to 21.17 Å³ per atom.", "Band gap (HSEsol): 5.08 eV, indirect, from a point near k = (0.21, 0, −0.2) to Γ. At their nearest, the two edges' k-points lie 0.25 Å⁻¹ apart. The least direct gap is 5.10 eV, at Γ. On this structure r²SCAN's gap is 4.06 eV, and its least direct gap is 4.08 eV. Here k is in the reciprocal axes of the conventional cell."]}, "run_times": {"this_calculation": ["The learned potential PET-MAD, first guess at the structure, which DFT may not use (24 atoms): 13 s on 4 vCPUs (Intel Xeon).", "r²SCAN single point, 4 runs (24 atoms): from 10 s (24 k-points, spin-polarised) to 15 s (80 k-points) on 16 vCPUs (AMD EPYC), summing to 51 s.", "r²SCAN single point (24 atoms, 8 k-points): 11 s on 4 vCPUs (Intel Xeon).", "r²SCAN relaxation, 2 runs (24 atoms): 12 s (12 k-points, 8 steps) and 16 s (24 k-points, 9 steps) on 16 vCPUs (AMD EPYC).", "HSEsol relaxation (24 atoms, 8 k-points, 6 steps): 6.2 min on 16 vCPUs (AMD EPYC).", "r²SCAN single point with band energies, 2 runs (24 atoms, 24 k-points): 18 s (bands at 21 k-points) and 52 s (bands at 75 k-points) on 16 vCPUs (Intel Xeon).", "HSEsol single point with band energies (24 atoms, 12 k-points, bands at 2 k-points): 91 s on 16 vCPUs (Intel Xeon).", "Together these used 2.8 vCPU-hours."]}}